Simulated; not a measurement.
{"formula": "C30H24CoN4O14", "space_group": "P-1", "property": "magnetic ground state among collinear orders", "method": {"name": "r²SCAN+rVV10", "program": "dft", "known_error": "On insulators without a U in our tests, it told rightly whether a magnet has a net moment or is an antiferromagnet in 124 of 135, missed measured ordered moments by 0.4 μB on average, and gave an order to 9 of 22 that really have none. Its competing phases and elements may have used any of our builds. Put on one zero, their energies agreed within 0.13 meV per atom in nine of ten, but about one magnetic run in fifty ended in another state."}, "notes": ["The moments are spins alone, and a site's is that within a sphere whose radius is about 0.4 of its atom's shortest bond.", "Without a U, the gap in r²SCAN+rVV10 of a compound with moments on an open d shell can be several times too narrow."], "caution": "Some of these results are doubtful; see the notes after them.", "structure": {"cell": {"a": 7.36, "b": 9.43, "c": 10.712, "alpha": 112.15, "beta": 92.29, "gamma": 99.98}, "sites": [["N", "2i", 0.2284, 0.9768, 0.2155], ["N", "2i", 0.3347, 0.5254, 0.1337], ["H", "2i", 0.0514, 0.2701, 0.5439], ["H", "2i", 0.063, 0.8458, 0.2989], ["H", "2i", 0.1547, 0.4527, 0.8982], ["H", "2i", 0.215, 0.0064, 0.5355], ["H", "2i", 0.2283, 0.0655, 0.8624], ["H", "2i", 0.2399, 0.2316, 0.981], ["H", "2i", 0.2365, 0.365, 0.2149], ["H", "2i", 0.3847, 0.5379, 0.4473], ["H", "2i", 0.4085, 0.109, 0.1391], ["H", "2i", 0.4117, 0.1142, 0.7115], ["H", "2i", 0.4286, 0.6958, 0.0615], ["H", "2i", 0.4245, 0.7187, 0.6364], ["Co", "1a", 0, 0, 0], ["C", "2i", 0.0273, 0.3709, 0.525], ["C", "2i", 0.0447, 0.6498, 0.6041], ["C", "2i", 0.0743, 0.8087, 0.7181], ["C", "2i", 0.0735, 0.5193, 0.6287], ["C", "2i", 0.1656, 0.5402, 0.7631], ["C", "2i", 0.1756, 0.9458, 0.3239], ["C", "2i", 0.2624, 0.0371, 0.4525], ["C", "2i", 0.3197, 0.4806, 0.2393], ["C", "2i", 0.3729, 0.0952, 0.2314], ["C", "2i", 0.4021, 0.58, 0.3666], ["C", "2i", 0.4065, 0.1655, 0.4739], ["C", "2i", 0.4288, 0.6697, 0.1516], ["C", "2i", 0.4608, 0.1899, 0.3585], ["C", "2i", 0.4851, 0.2288, 0.722], ["C", "2i", 0.4957, 0.2709, 0.6097], ["O", "2i", 0.0045, 0.1889, 0.1785], ["O", "2i", 0.0823, 0.4379, 0.8101], ["O", "2i", 0.1385, 0.8908, 0.0953], ["O", "2i", 0.1657, 0.9239, 0.7014], ["O", "2i", 0.2459, 0.1218, 0.9621], ["O", "2i", 0.2586, 0.4254, 0.0131], ["O", "2i", 0.306, 0.6383, 0.8185]], "relaxed_in": "r²SCAN+rVV10", "starting_structure": "a measured one from the Crystallography Open Database"}, "values": {"magnetic_order": "ferromagnetic", "kind_of_order_is_decided_in_this_method": false, "net_moment_μB_per_formula_unit": 3.0, "magnetisation_T": 0.052, "site_moments_μB": {"Co": 2.54}, "list_of_orders": [{"order": "spins opposed in none of the Co–Co pairs at 7.36 Å, none at 9.43 Å and all at 10.71 Å", "energy_meV_per_magnetic_atom": -0.1}, {"order": "spins opposed in none of the Co–Co pairs at 7.36 Å, all at 9.43 Å and none at 10.71 Å", "energy_meV_per_magnetic_atom": -0.1}, {"order": "spins opposed in all of the Co–Co pairs at 7.36 Å, all at 9.43 Å and none at 10.71 Å", "energy_meV_per_magnetic_atom": -0.1}, {"order": "spins opposed in all of the Co–Co pairs at 7.36 Å, none at 9.43 Å and all at 10.71 Å", "energy_meV_per_magnetic_atom": -0.1}, {"order": "parallel spins", "energy_meV_per_magnetic_atom": 0}]}, "ground_state": {"method": "r²SCAN+rVV10", "program": "dft", "energy_above_hull_meV_per_atom": 290}, "notes_on_the_results": {"notes": ["By their coarse meshes of k-points, the list's energies can be several meV off.", "The magnetic order is undecided, since the lowest states are too close to rank with confidence. One of them has opposed spins and no net moment, and the values are for another. The spins lie 7.4 Å or more apart and hardly couple, so they would be paramagnetic at all but the lowest temperatures.", "No state is clearly lower than this one, of those found from nine collinear starts. The list's distances and energies, per Co, are from rougher runs with fewer k-points, on the structure relaxed from parallel spins. With the full k-points, and relaxed only where that promised a gain, the best other state lies 0.1 meV per Co lower. That is so slight that parallel spins are shown by convention. The list leaves out further states, from −0.1 up.", "Other spin states of Co were relaxed from the one that is given, of a net 3 μB per Co, with any net moment held. They kept its symmetry, so another distortion could lower them. The state of 1 μB lies 441 meV per Co higher."]}}